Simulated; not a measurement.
{"material": "amorphous La₁O₁.₀₉N₀.₂₇ on GaN", "family": "amorphous insulators on GaN and silicon carbide", "design": {"channel": "GaN", "host": "La", "guest": null, "share": 0.3, "nitrogen": 0.2}, "what": "one periodic stack of amorphous La₁O₁.₀₉N₀.₂₇ and GaN(0001), with two interfaces", "formula": "Ga120La41H18N133O51", "method": "Quenched from the melt with the learned potential PET-MAD, and partly relaxed in r²SCAN with the channel's inner planes held. The barriers use this stack's line-up, HSE06 edges for the channel, and dielectric-dependent PBE0 edges for the vibrating glass. The channel is two mirrored halves, whose backs are capped with hydrogen and face each other across a gap.", "check_against_measurements": {"summary": "Barriers for holes were compared with 18 photoemission values from three groups, mostly of simple oxides on GaN. A change of insulator within one group's values was 0.63 eV off, against 1.03 eV for predicting no change, but among the metal oxides alone it was hardly better than predicting no change. Barriers for electrons failed the same check (1.6 eV off, no better than no change), and oxynitrides, the interface's own dipole and the other properties are unchecked.", "properties": {"barrier for holes": {"bar": "missed, with an error in a change of 0.63 eV, where 0.5 was allowed and predicting no change gives 1.03", "least_change_taken_as_resolved": "0.65 eV"}}, "failed": {"barrier for electrons": "an error in a change of 1.63 eV, against a bar of 0.50 and 1.60 for predicting no change"}}, "known_limit": "Against 12 measured cases on GaN and SiC, ten of this method's conduction edges were within about 0.8 eV, as often high as low. MgO's was about 3 eV too low, and that of an oxide of Al and Ti 1.5 eV too high. So a change in the barrier for electrons between insulators was no better than predicting none.", "caveats": ["By our own rule, a cell is partly crystallised if its cations' strongest Bragg peak is over half a perfect crystal's. Glassy ones have 0.15 to 0.4 of it, and some lie between.", "The hybrid's gaps of these glasses can miss those of real films by about 2 eV either way. Silica's is 9.9 eV against a measured 8.9 (Afanas'ev and Stesmans, 2000), and MgO's barriers on GaN are 2.3 eV for holes and 0.1 for electrons, against a measured 1.2 and 2.8 (Supardan and colleagues, 2019)."], "against_photoemission": "This very pair wasn't compared. In the check's La₂O₃ on GaN, the barrier for holes is 0.97 eV below one group's measured value. Nitrogen moves the valence edge, and this design may miss by another amount.", "quench_ps": 13.8, "partly_crystallised": false, "strongest_bragg_peak_of_the_cations": 0.382, "barriers_ev": {"electrons": 1.383, "holes": -1.329}, "r2scan_gap_at_one_k_point_ev": 0.783, "largest_force_left_ev_angstrom": 0.247, "structure_from_learned_potential": {"lattice_angstrom": [[9.567, 5.524, 0.0], [-9.567, 5.524, 0.0], [0.0, 0.0, 49.425]], "sites_fractional": [["Ga", 0.9992, 0.4952, 0.5691], ["Ga", 0.1663, 0.8263, 0.5688], ["Ga", 0.9998, 0.9956, 0.5683], ["Ga", 0.1641, 0.3326, 0.5684], ["Ga", 0.3397, 0.6698, 0.5701], ["Ga", 0.3285, 0.1643, 0.5687], ["Ga", 0.4976, 0.4975, 0.5583], ["Ga", 0.6733, 0.8258, 0.5689], ["Ga", 0.509, 0.008, 0.5733], ["Ga", 0.6657, 0.3465, 0.568], ["Ga", 0.8347, 0.6639, 0.5548], ["Ga", 0.8382, 0.1626, 0.569], ["N", 0.1692, 0.6619, 0.556], ["N", 0.3349, 0.998, 0.5572], ["N", 0.1638, 0.1649, 0.5553], ["N", 0.3323, 0.5012, 0.5547], ["N", 0.5074, 0.837, 0.5573], ["N", 0.4948, 0.3286, 0.5536], ["N", 0.6657, 0.6625, 0.5517], ["N", 0.8333, 0.9943, 0.5551], ["N", 0.6715, 0.1754, 0.5573], ["N", 0.837, 0.4982, 0.553], ["N", 0.0035, 0.8325, 0.5535], ["N", 0.9993, 0.3313, 0.5547], ["Ga", 0.1669, 0.6658, 0.5159], ["Ga", 0.3348, 0.9997, 0.5165], ["Ga", 0.1666, 0.167, 0.5155], ["Ga", 0.3296, 0.5003, 0.5143], ["Ga", 0.5007, 0.8348, 0.5167], ["Ga", 0.4993, 0.3298, 0.5137], ["Ga", 0.6653, 0.6686, 0.5119], ["Ga", 0.8335, 0.9999, 0.5155], ["Ga", 0.6671, 0.1664, 0.5166], ["Ga", 0.8341, 0.4953, 0.5133], ["Ga", 0.0052, 0.8381, 0.5135], ["Ga", 0.9993, 0.3325, 0.5154], ["N", 0.0, 0.5, 0.5022], ["N", 0.1667, 0.8333, 0.5022], ["N", 0.0, 0.0, 0.5022], ["N", 0.1667, 0.3333, 0.5022], ["N", 0.3333, 0.6667, 0.5022], ["N", 0.3333, 0.1667, 0.5022], ["N", 0.5, 0.5, 0.5022], ["N", 0.6667, 0.8333, 0.5022], ["N", 0.5, 0.0, 0.5022], ["N", 0.6667, 0.3333, 0.5022], ["N", 0.8333, 0.6667, 0.5022], ["N", 0.8333, 0.1667, 0.5022], ["Ga", 0.0, 0.5, 0.4626], ["Ga", 0.1667, 0.8333, 0.4626], ["Ga", 0.0, 0.0, 0.4626], ["Ga", 0.1667, 0.3333, 0.4626], ["Ga", 0.3333, 0.6667, 0.4626], ["Ga", 0.3333, 0.1667, 0.4626], ["Ga", 0.5, 0.5, 0.4626], ["Ga", 0.6667, 0.8333, 0.4626], ["Ga", 0.5, 0.0, 0.4626], ["Ga", 0.6667, 0.3333, 0.4626], ["Ga", 0.8333, 0.6667, 0.4626], ["Ga", 0.8333, 0.1667, 0.4626], ["N", 0.1667, 0.6667, 0.4496], ["N", 0.3333, 1.0, 0.4496], ["N", 0.1667, 0.1667, 0.4496], ["N", 0.3333, 0.5, 0.4496], ["N", 0.5, 0.8333, 0.4496], ["N", 0.5, 0.3333, 0.4496], ["N", 0.6667, 0.6667, 0.4496], ["N", 0.8333, 1.0, 0.4496], ["N", 0.6667, 0.1667, 0.4496], ["N", 0.8333, 0.5, 0.4496], ["N", 0.0, 0.8333, 0.4496], ["N", 1.0, 0.3333, 0.4496], ["Ga", 0.1667, 0.6667, 0.41], ["Ga", 0.3333, 1.0, 0.41], ["Ga", 0.1667, 0.1667, 0.41], ["Ga", 0.3333, 0.5, 0.41], ["Ga", 0.5, 0.8333, 0.41], ["Ga", 0.5, 0.3333, 0.41], ["Ga", 0.6667, 0.6667, 0.41], ["Ga", 0.8333, 1.0, 0.41], ["Ga", 0.6667, 0.1667, 0.41], ["Ga", 0.8333, 0.5, 0.41], ["Ga", 0.0, 0.8333, 0.41], ["Ga", 1.0, 0.3333, 0.41], ["N", 0.0, 0.5, 0.3971], ["N", 0.1667, 0.8333, 0.3971], ["N", 0.0, 0.0, 0.3971], ["N", 0.1667, 0.3333, 0.3971], ["N", 0.3333, 0.6667, 0.3971], ["N", 0.3333, 0.1667, 0.3971], ["N", 0.5, 0.5, 0.3971], ["N", 0.6667, 0.8333, 0.3971], ["N", 0.5, 0.0, 0.3971], ["N", 0.6667, 0.3333, 0.3971], ["N", 0.8333, 0.6667, 0.3971], ["N", 0.8333, 0.1667, 0.3971], ["Ga", 0.0, 0.5, 0.3575], ["Ga", 0.1667, 0.8333, 0.3575], ["Ga", 0.0, 0.0, 0.3575], ["Ga", 0.1667, 0.3333, 0.3575], ["Ga", 0.3333, 0.6667, 0.3575], ["Ga", 0.3333, 0.1667, 0.3575], ["Ga", 0.5, 0.5, 0.3575], ["Ga", 0.6667, 0.8333, 0.3575], ["Ga", 0.5, 0.0, 0.3575], ["Ga", 0.6667, 0.3333, 0.3575], ["Ga", 0.8333, 0.6667, 0.3575], ["Ga", 0.8333, 0.1667, 0.3575], ["N", 0.1667, 0.6667, 0.3445], ["N", 0.3333, 1.0, 0.3445], ["N", 0.1667, 0.1667, 0.3445], ["N", 0.3333, 0.5, 0.3445], ["N", 0.5, 0.8333, 0.3445], ["N", 0.5, 0.3333, 0.3445], ["N", 0.6667, 0.6667, 0.3445], ["N", 0.8333, 1.0, 0.3445], ["N", 0.6667, 0.1667, 0.3445], ["N", 0.8333, 0.5, 0.3445], ["N", 0.0, 0.8333, 0.3445], ["N", 1.0, 0.3333, 0.3445], ["H", 0.3333, 1.0, 0.3239], ["H", 0.1667, 0.1667, 0.3239], ["H", 0.3333, 0.5, 0.3239], ["H", 0.5, 0.8333, 0.3239], ["H", 0.6667, 0.6667, 0.3239], ["H", 0.6667, 0.1667, 0.3239], ["H", 0.8333, 0.5, 0.3239], ["H", 0.0, 0.8333, 0.3239], ["H", 1.0, 0.3333, 0.3239], ["Ga", 0.004, 0.509, 0.9952], ["Ga", 0.1678, 0.8473, 0.0012], ["Ga", 0.0018, 0.9991, 0.0113], ["Ga", 0.1739, 0.333, 0.9983], ["Ga", 0.3308, 0.6641, 0.9993], ["Ga", 0.3355, 0.1654, 0.0087], ["Ga", 0.5028, 0.503, 0.9971], ["Ga", 0.6696, 0.841, 0.9998], ["Ga", 0.5072, 0.0019, 0.0075], ["Ga", 0.6591, 0.3212, 0.9949], ["Ga", 0.8333, 0.6744, 0.9982], ["Ga", 0.8497, 0.1732, 0.998], ["N", 0.1683, 0.6759, 0.0117], ["N", 0.3414, 0.0027, 0.0157], ["N", 0.1692, 0.167, 0.0151], ["N", 0.3364, 0.5, 0.0122], ["N", 0.4987, 0.831, 0.0135], ["N", 0.5021, 0.3353, 0.0122], ["N", 0.6658, 0.6709, 0.0119], ["N", 0.8368, 0.0045, 0.0141], ["N", 0.6775, 0.168, 0.0122], ["N", 0.8278, 0.4984, 0.0094], ["N", 0.9976, 0.8303, 0.0154], ["N", 0.0098, 0.3425, 0.0113], ["Ga", 0.1662, 0.6661, 0.0517], ["Ga", 0.333, 0.9982, 0.0553], ["Ga", 0.1678, 0.1699, 0.0553], ["Ga", 0.3343, 0.5001, 0.0519], ["Ga", 0.4991, 0.8304, 0.0535], ["Ga", 0.5044, 0.3376, 0.0528], ["Ga", 0.6667, 0.6668, 0.0518], ["Ga", 0.8301, 0.0006, 0.054], ["Ga", 0.6707, 0.1702, 0.0528], ["Ga", 0.8334, 0.4997, 0.0504], ["Ga", 0.9989, 0.829, 0.0547], ["Ga", 0.0018, 0.336, 0.0513], ["N", 0.0, 0.5, 0.0655], ["N", 0.1667, 0.8333, 0.0655], ["N", 0.0, 0.0, 0.0655], ["N", 0.1667, 0.3333, 0.0655], ["N", 0.3333, 0.6667, 0.0655], ["N", 0.3333, 0.1667, 0.0655], ["N", 0.5, 0.5, 0.0655], ["N", 0.6667, 0.8333, 0.0655], ["N", 0.5, 0.0, 0.0655], ["N", 0.6667, 0.3333, 0.0655], ["N", 0.8333, 0.6667, 0.0655], ["N", 0.8333, 0.1667, 0.0655], ["Ga", 0.0, 0.5, 0.1051], ["Ga", 0.1667, 0.8333, 0.1051], ["Ga", 0.0, 0.0, 0.1051], ["Ga", 0.1667, 0.3333, 0.1051], ["Ga", 0.3333, 0.6667, 0.1051], ["Ga", 0.3333, 0.1667, 0.1051], ["Ga", 0.5, 0.5, 0.1051], ["Ga", 0.6667, 0.8333, 0.1051], ["Ga", 0.5, 0.0, 0.1051], ["Ga", 0.6667, 0.3333, 0.1051], ["Ga", 0.8333, 0.6667, 0.1051], ["Ga", 0.8333, 0.1667, 0.1051], ["N", 0.1667, 0.6667, 0.118], ["N", 0.3333, 1.0, 0.118], ["N", 0.1667, 0.1667, 0.118], ["N", 0.3333, 0.5, 0.118], ["N", 0.5, 0.8333, 0.118], ["N", 0.5, 0.3333, 0.118], ["N", 0.6667, 0.6667, 0.118], ["N", 0.8333, 1.0, 0.118], ["N", 0.6667, 0.1667, 0.118], ["N", 0.8333, 0.5, 0.118], ["N", 0.0, 0.8333, 0.118], ["N", 1.0, 0.3333, 0.118], ["Ga", 0.1667, 0.6667, 0.1576], ["Ga", 0.3333, 1.0, 0.1576], ["Ga", 0.1667, 0.1667, 0.1576], ["Ga", 0.3333, 0.5, 0.1576], ["Ga", 0.5, 0.8333, 0.1576], ["Ga", 0.5, 0.3333, 0.1576], ["Ga", 0.6667, 0.6667, 0.1576], ["Ga", 0.8333, 1.0, 0.1576], ["Ga", 0.6667, 0.1667, 0.1576], ["Ga", 0.8333, 0.5, 0.1576], ["Ga", 0.0, 0.8333, 0.1576], ["Ga", 1.0, 0.3333, 0.1576], ["N", 0.0, 0.5, 0.1706], ["N", 0.1667, 0.8333, 0.1706], ["N", 0.0, 0.0, 0.1706], ["N", 0.1667, 0.3333, 0.1706], ["N", 0.3333, 0.6667, 0.1706], ["N", 0.3333, 0.1667, 0.1706], ["N", 0.5, 0.5, 0.1706], ["N", 0.6667, 0.8333, 0.1706], ["N", 0.5, 0.0, 0.1706], ["N", 0.6667, 0.3333, 0.1706], ["N", 0.8333, 0.6667, 0.1706], ["N", 0.8333, 0.1667, 0.1706], ["Ga", 0.0, 0.5, 0.2102], ["Ga", 0.1667, 0.8333, 0.2102], ["Ga", 0.0, 0.0, 0.2102], ["Ga", 0.1667, 0.3333, 0.2102], ["Ga", 0.3333, 0.6667, 0.2102], ["Ga", 0.3333, 0.1667, 0.2102], ["Ga", 0.5, 0.5, 0.2102], ["Ga", 0.6667, 0.8333, 0.2102], ["Ga", 0.5, 0.0, 0.2102], ["Ga", 0.6667, 0.3333, 0.2102], ["Ga", 0.8333, 0.6667, 0.2102], ["Ga", 0.8333, 0.1667, 0.2102], ["N", 0.1667, 0.6667, 0.2231], ["N", 0.3333, 1.0, 0.2231], ["N", 0.1667, 0.1667, 0.2231], ["N", 0.3333, 0.5, 0.2231], ["N", 0.5, 0.8333, 0.2231], ["N", 0.5, 0.3333, 0.2231], ["N", 0.6667, 0.6667, 0.2231], ["N", 0.8333, 1.0, 0.2231], ["N", 0.6667, 0.1667, 0.2231], ["N", 0.8333, 0.5, 0.2231], ["N", 0.0, 0.8333, 0.2231], ["N", 1.0, 0.3333, 0.2231], ["H", 0.3333, 1.0, 0.2438], ["H", 0.1667, 0.1667, 0.2438], ["H", 0.3333, 0.5, 0.2438], ["H", 0.5, 0.8333, 0.2438], ["H", 0.6667, 0.6667, 0.2438], ["H", 0.6667, 0.1667, 0.2438], ["H", 0.8333, 0.5, 0.2438], ["H", 0.0, 0.8333, 0.2438], ["H", 1.0, 0.3333, 0.2438], ["O", 0.4399, 0.2882, 0.8988], ["O", 0.2766, 0.6638, 0.8441], ["O", 0.9704, 0.4805, 0.6062], ["N", 0.6236, 0.0915, 0.8712], ["O", 0.5524, 0.7541, 0.6723], ["O", 0.1605, 0.0705, 0.9195], ["O", 0.8874, 0.168, 0.9615], ["N", 0.1658, 0.0953, 0.7826], ["La", 0.0334, 0.5879, 0.8656], ["La", 0.6751, 0.0961, 0.9365], ["O", 0.3686, 0.5857, 0.7331], ["La", 0.8559, 0.1822, 0.6979], ["La", 0.2964, 0.0169, 0.7514], ["N", 0.7404, 0.5949, 0.7241], ["O", 0.687, 0.7684, 0.604], ["La", 0.3846, 0.7583, 0.7022], ["La", 0.9569, 0.6872, 0.751], ["O", 0.5239, 0.1437, 0.7771], ["La", 0.5309, 0.7047, 0.937], ["O", 0.824, 0.9324, 0.9105], ["O", 0.1831, 0.9339, 0.9685], ["La", 0.6415, 0.0307, 0.758], ["O", 0.8454, 0.2925, 0.9111], ["O", 0.8225, 0.5606, 0.8957], ["La", 0.1627, 0.5177, 0.633], ["La", 0.3098, 0.9883, 0.6297], ["O", 0.3295, 0.1855, 0.6059], ["La", 0.8336, 0.7746, 0.8761], ["O", 0.9061, 0.2138, 0.7562], ["La", 0.7367, 0.5614, 0.815], ["La", 0.3061, 0.3272, 0.7926], ["O", 0.3074, 0.319, 0.838], ["La", 0.2951, 0.2467, 0.6911], ["O", 0.4427, 0.9388, 0.7298], ["O", 0.1333, 0.8007, 0.6057], ["La", 0.3731, 0.2495, 0.9421], ["O", 0.3349, 0.661, 0.9622], ["La", 0.0979, 0.9132, 0.8168], ["La", 0.0668, 0.3667, 0.9342], ["O", 0.1827, 0.039, 0.6636], ["La", 0.9777, 0.0307, 0.7516], ["O", 0.0859, 0.2486, 0.7118], ["O", 0.8757, 0.3381, 0.6635], ["La", 0.2148, 0.1456, 0.8747], ["O", 0.9379, 0.3644, 0.8451], ["La", 0.8051, 0.5061, 0.9414], ["La", 0.0971, 0.8118, 0.6853], ["La", 0.5675, 0.8488, 0.6296], ["O", 0.8543, 0.1518, 0.6063], ["O", 0.3919, 0.246, 0.7339], ["La", 0.6213, 0.3551, 0.7495], ["N", 0.5144, 0.3351, 0.6637], ["O", 0.6775, 0.8895, 0.9643], ["O", 0.183, 0.7455, 0.8976], ["O", 0.1815, 0.8093, 0.7835], ["O", 0.191, 0.2882, 0.9631], ["O", 0.7391, 0.9207, 0.7272], ["La", 0.535, 0.1164, 0.8247], ["O", 0.6645, 0.6932, 0.844], ["O", 0.8475, 0.0215, 0.6653], ["N", 0.5408, 0.8171, 0.7855], ["O", 0.3072, 0.007, 0.846], ["La", 0.8918, 0.1758, 0.8716], ["La", 0.6536, 0.3158, 0.8822], ["O", 0.4572, 0.9029, 0.9264], ["La", 0.9605, 0.9754, 0.9453], ["O", 0.8402, 0.4764, 0.7805], ["O", 0.1744, 0.4549, 0.7848], ["O", 0.1677, 0.3495, 0.6051], ["La", 0.4125, 0.8661, 0.879], ["La", 0.0383, 0.1361, 0.6334], ["La", 0.4487, 0.401, 0.6271], ["O", 0.7423, 0.1063, 0.8077], ["N", 0.137, 0.3243, 0.8898], ["La", 0.7683, 0.8056, 0.6883], ["La", 0.6057, 0.6788, 0.7537], ["O", 0.4585, 0.6833, 0.894], ["La", 0.747, 0.2675, 0.6238], ["O", 0.5093, 0.4943, 0.9598], ["N", 0.5284, 0.0285, 0.6116], ["La", 0.1323, 0.4442, 0.7367], ["La", 0.304, 0.6992, 0.7967], ["O", 0.9633, 0.0, 0.8518], ["O", 0.2489, 0.3682, 0.6555], ["O", 0.3564, 0.6636, 0.6078], ["La", 0.7395, 0.4499, 0.684], ["O", 0.5473, 0.4803, 0.7812], ["N", 0.9462, 0.7034, 0.8418], ["La", 0.8911, 0.7138, 0.6165], ["O", 0.9952, 0.9595, 0.6049], ["O", 0.2824, 0.7972, 0.6627], ["La", 0.2187, 0.7755, 0.942], ["O", 0.668, 0.4146, 0.6031], ["La", 0.7362, 0.8889, 0.8155], ["La", 0.921, 0.3315, 0.7979], ["O", 0.1132, 0.6338, 0.7188], ["N", 0.6165, 0.2663, 0.9581], ["O", 0.633, 0.3415, 0.8374], ["N", 0.016, 0.5336, 0.9574], ["O", 0.7294, 0.2821, 0.7171], ["N", 0.8778, 0.694, 0.6609], ["La", 0.3328, 0.5012, 0.865], ["N", 0.8402, 0.806, 0.783], ["O", 0.8532, 0.7237, 0.9618], ["N", 0.0711, 0.9093, 0.7265]]}, "structure_after_r2scan": {"lattice_angstrom": [[9.567, 5.524, 0.0], [-9.567, 5.524, 0.0], [0.0, 0.0, 49.425]], "sites_fractional": [["Ga", 0.9998, 0.497, 0.5696], ["Ga", 0.166, 0.8286, 0.5694], ["Ga", 0.9999, 0.9984, 0.569], ["Ga", 0.1636, 0.3329, 0.5691], ["Ga", 0.3415, 0.6716, 0.5703], ["Ga", 0.3284, 0.1661, 0.5687], ["Ga", 0.4989, 0.4983, 0.561], ["Ga", 0.6726, 0.8274, 0.5682], ["Ga", 0.5054, 0.01, 0.5739], ["Ga", 0.6649, 0.3494, 0.5675], ["Ga", 0.8342, 0.6651, 0.5571], ["Ga", 0.8359, 0.1635, 0.5689], ["N", 0.1699, 0.6639, 0.5561], ["N", 0.3334, 0.9993, 0.5567], ["N", 0.1633, 0.1661, 0.555], ["N", 0.3332, 0.5018, 0.5549], ["N", 0.5078, 0.8396, 0.557], ["N", 0.4939, 0.3298, 0.5531], ["N", 0.6653, 0.6625, 0.5517], ["N", 0.8337, 0.9967, 0.5548], ["N", 0.6702, 0.1772, 0.5571], ["N", 0.8384, 0.5004, 0.5528], ["N", 0.0026, 0.8342, 0.5538], ["N", 0.9987, 0.3323, 0.5548], ["Ga", 0.1671, 0.666, 0.5164], ["Ga", 0.3346, 0.9999, 0.5168], ["Ga", 0.1664, 0.1671, 0.5159], ["Ga", 0.3305, 0.5003, 0.5151], ["Ga", 0.5007, 0.8353, 0.517], ["Ga", 0.4988, 0.3308, 0.5141], ["Ga", 0.6653, 0.6678, 0.5126], ["Ga", 0.8338, 0.0003, 0.5157], ["Ga", 0.6667, 0.1667, 0.517], ["Ga", 0.8345, 0.4967, 0.5138], ["Ga", 0.0044, 0.8375, 0.5143], ["Ga", 0.9994, 0.3328, 0.5159], ["N", 0.0, 0.5, 0.5022], ["N", 0.1667, 0.8333, 0.5022], ["N", 0.0, 0.0, 0.5022], ["N", 0.1667, 0.3333, 0.5022], ["N", 0.3333, 0.6667, 0.5022], ["N", 0.3333, 0.1667, 0.5022], ["N", 0.5, 0.5, 0.5022], ["N", 0.6667, 0.8333, 0.5022], ["N", 0.5, 0.0, 0.5022], ["N", 0.6667, 0.3333, 0.5022], ["N", 0.8333, 0.6667, 0.5022], ["N", 0.8333, 0.1667, 0.5022], ["Ga", 0.0, 0.5, 0.4626], ["Ga", 0.1667, 0.8333, 0.4626], ["Ga", 0.0, 0.0, 0.4626], ["Ga", 0.1667, 0.3333, 0.4626], ["Ga", 0.3333, 0.6667, 0.4626], ["Ga", 0.3333, 0.1667, 0.4626], ["Ga", 0.5, 0.5, 0.4626], ["Ga", 0.6667, 0.8333, 0.4626], ["Ga", 0.5, 0.0, 0.4626], ["Ga", 0.6667, 0.3333, 0.4626], ["Ga", 0.8333, 0.6667, 0.4626], ["Ga", 0.8333, 0.1667, 0.4626], ["N", 0.1667, 0.6667, 0.4496], ["N", 0.3333, 1.0, 0.4496], ["N", 0.1667, 0.1667, 0.4496], ["N", 0.3333, 0.5, 0.4496], ["N", 0.5, 0.8333, 0.4496], ["N", 0.5, 0.3333, 0.4496], ["N", 0.6667, 0.6667, 0.4496], ["N", 0.8333, 1.0, 0.4496], ["N", 0.6667, 0.1667, 0.4496], ["N", 0.8333, 0.5, 0.4496], ["N", 0.0, 0.8333, 0.4496], ["N", 1.0, 0.3333, 0.4496], ["Ga", 0.1667, 0.6667, 0.41], ["Ga", 0.3333, 1.0, 0.41], ["Ga", 0.1667, 0.1667, 0.41], ["Ga", 0.3333, 0.5, 0.41], ["Ga", 0.5, 0.8333, 0.41], ["Ga", 0.5, 0.3333, 0.41], ["Ga", 0.6667, 0.6667, 0.41], ["Ga", 0.8333, 1.0, 0.41], ["Ga", 0.6667, 0.1667, 0.41], ["Ga", 0.8333, 0.5, 0.41], ["Ga", 0.0, 0.8333, 0.41], ["Ga", 1.0, 0.3333, 0.41], ["N", 0.0, 0.5, 0.3971], ["N", 0.1667, 0.8333, 0.3971], ["N", 0.0, 0.0, 0.3971], ["N", 0.1667, 0.3333, 0.3971], ["N", 0.3333, 0.6667, 0.3971], ["N", 0.3333, 0.1667, 0.3971], ["N", 0.5, 0.5, 0.3971], ["N", 0.6667, 0.8333, 0.3971], ["N", 0.5, 0.0, 0.3971], ["N", 0.6667, 0.3333, 0.3971], ["N", 0.8333, 0.6667, 0.3971], ["N", 0.8333, 0.1667, 0.3971], ["Ga", 0.0, 0.5, 0.3575], ["Ga", 0.1667, 0.8333, 0.3575], ["Ga", 0.0, 0.0, 0.3575], ["Ga", 0.1667, 0.3333, 0.3575], ["Ga", 0.3333, 0.6667, 0.3575], ["Ga", 0.3333, 0.1667, 0.3575], ["Ga", 0.5, 0.5, 0.3575], ["Ga", 0.6667, 0.8333, 0.3575], ["Ga", 0.5, 0.0, 0.3575], ["Ga", 0.6667, 0.3333, 0.3575], ["Ga", 0.8333, 0.6667, 0.3575], ["Ga", 0.8333, 0.1667, 0.3575], ["N", 0.1667, 0.6667, 0.3445], ["N", 0.3333, 1.0, 0.3445], ["N", 0.1667, 0.1667, 0.3445], ["N", 0.3333, 0.5, 0.3445], ["N", 0.5, 0.8333, 0.3445], ["N", 0.5, 0.3333, 0.3445], ["N", 0.6667, 0.6667, 0.3445], ["N", 0.8333, 1.0, 0.3445], ["N", 0.6667, 0.1667, 0.3445], ["N", 0.8333, 0.5, 0.3445], ["N", 0.0, 0.8333, 0.3445], ["N", 1.0, 0.3333, 0.3445], ["H", 0.3333, 1.0, 0.3239], ["H", 0.1667, 0.1667, 0.3239], ["H", 0.3333, 0.5, 0.3239], ["H", 0.5, 0.8333, 0.3239], ["H", 0.6667, 0.6667, 0.3239], ["H", 0.6667, 0.1667, 0.3239], ["H", 0.8333, 0.5, 0.3239], ["H", 0.0, 0.8333, 0.3239], ["H", 1.0, 0.3333, 0.3239], ["Ga", 0.9975, 0.5084, 0.9947], ["Ga", 0.174, 0.8541, 0.0035], ["Ga", 0.0032, 0.0015, 0.009], ["Ga", 0.1712, 0.3332, 0.998], ["Ga", 0.3263, 0.6631, 0.9991], ["Ga", 0.3228, 0.145, 0.0018], ["Ga", 0.4992, 0.497, 0.9964], ["Ga", 0.6656, 0.8355, 0.9993], ["Ga", 0.5086, 0.0022, 0.0063], ["Ga", 0.6517, 0.3161, 0.9953], ["Ga", 0.8338, 0.675, 0.9978], ["Ga", 0.8455, 0.1726, 0.9975], ["N", 0.1646, 0.6759, 0.0117], ["N", 0.3463, 0.0008, 0.0175], ["N", 0.1693, 0.1684, 0.0147], ["N", 0.3349, 0.5005, 0.0119], ["N", 0.4969, 0.8292, 0.0132], ["N", 0.4902, 0.3248, 0.0112], ["N", 0.6642, 0.6673, 0.0117], ["N", 0.8348, 0.0017, 0.0132], ["N", 0.6774, 0.1675, 0.0129], ["N", 0.8235, 0.4978, 0.0098], ["N", 0.9991, 0.8327, 0.015], ["N", 0.0068, 0.3421, 0.0111], ["Ga", 0.1656, 0.6662, 0.0516], ["Ga", 0.3346, 0.0006, 0.0555], ["Ga", 0.1694, 0.1701, 0.0539], ["Ga", 0.3342, 0.4997, 0.0514], ["Ga", 0.4988, 0.831, 0.0529], ["Ga", 0.4997, 0.3332, 0.0511], ["Ga", 0.6659, 0.6657, 0.0514], ["Ga", 0.8309, 0.0006, 0.0531], ["Ga", 0.6701, 0.1697, 0.0526], ["Ga", 0.8316, 0.4991, 0.0501], ["Ga", 0.9984, 0.8301, 0.0542], ["Ga", 0.0017, 0.3358, 0.0509], ["N", 0.0, 0.5, 0.0655], ["N", 0.1667, 0.8333, 0.0655], ["N", 0.0, 0.0, 0.0655], ["N", 0.1667, 0.3333, 0.0655], ["N", 0.3333, 0.6667, 0.0655], ["N", 0.3333, 0.1667, 0.0655], ["N", 0.5, 0.5, 0.0655], ["N", 0.6667, 0.8333, 0.0655], ["N", 0.5, 0.0, 0.0655], ["N", 0.6667, 0.3333, 0.0655], ["N", 0.8333, 0.6667, 0.0655], ["N", 0.8333, 0.1667, 0.0655], ["Ga", 0.0, 0.5, 0.1051], ["Ga", 0.1667, 0.8333, 0.1051], ["Ga", 0.0, 0.0, 0.1051], ["Ga", 0.1667, 0.3333, 0.1051], ["Ga", 0.3333, 0.6667, 0.1051], ["Ga", 0.3333, 0.1667, 0.1051], ["Ga", 0.5, 0.5, 0.1051], ["Ga", 0.6667, 0.8333, 0.1051], ["Ga", 0.5, 0.0, 0.1051], ["Ga", 0.6667, 0.3333, 0.1051], ["Ga", 0.8333, 0.6667, 0.1051], ["Ga", 0.8333, 0.1667, 0.1051], ["N", 0.1667, 0.6667, 0.118], ["N", 0.3333, 1.0, 0.118], ["N", 0.1667, 0.1667, 0.118], ["N", 0.3333, 0.5, 0.118], ["N", 0.5, 0.8333, 0.118], ["N", 0.5, 0.3333, 0.118], ["N", 0.6667, 0.6667, 0.118], ["N", 0.8333, 1.0, 0.118], ["N", 0.6667, 0.1667, 0.118], ["N", 0.8333, 0.5, 0.118], ["N", 0.0, 0.8333, 0.118], ["N", 1.0, 0.3333, 0.118], ["Ga", 0.1667, 0.6667, 0.1576], ["Ga", 0.3333, 1.0, 0.1576], ["Ga", 0.1667, 0.1667, 0.1576], ["Ga", 0.3333, 0.5, 0.1576], ["Ga", 0.5, 0.8333, 0.1576], ["Ga", 0.5, 0.3333, 0.1576], ["Ga", 0.6667, 0.6667, 0.1576], ["Ga", 0.8333, 1.0, 0.1576], ["Ga", 0.6667, 0.1667, 0.1576], ["Ga", 0.8333, 0.5, 0.1576], ["Ga", 0.0, 0.8333, 0.1576], ["Ga", 1.0, 0.3333, 0.1576], ["N", 0.0, 0.5, 0.1706], ["N", 0.1667, 0.8333, 0.1706], ["N", 0.0, 0.0, 0.1706], ["N", 0.1667, 0.3333, 0.1706], ["N", 0.3333, 0.6667, 0.1706], ["N", 0.3333, 0.1667, 0.1706], ["N", 0.5, 0.5, 0.1706], ["N", 0.6667, 0.8333, 0.1706], ["N", 0.5, 0.0, 0.1706], ["N", 0.6667, 0.3333, 0.1706], ["N", 0.8333, 0.6667, 0.1706], ["N", 0.8333, 0.1667, 0.1706], ["Ga", 0.0, 0.5, 0.2102], ["Ga", 0.1667, 0.8333, 0.2102], ["Ga", 0.0, 0.0, 0.2102], ["Ga", 0.1667, 0.3333, 0.2102], ["Ga", 0.3333, 0.6667, 0.2102], ["Ga", 0.3333, 0.1667, 0.2102], ["Ga", 0.5, 0.5, 0.2102], ["Ga", 0.6667, 0.8333, 0.2102], ["Ga", 0.5, 0.0, 0.2102], ["Ga", 0.6667, 0.3333, 0.2102], ["Ga", 0.8333, 0.6667, 0.2102], ["Ga", 0.8333, 0.1667, 0.2102], ["N", 0.1667, 0.6667, 0.2231], ["N", 0.3333, 1.0, 0.2231], ["N", 0.1667, 0.1667, 0.2231], ["N", 0.3333, 0.5, 0.2231], ["N", 0.5, 0.8333, 0.2231], ["N", 0.5, 0.3333, 0.2231], ["N", 0.6667, 0.6667, 0.2231], ["N", 0.8333, 1.0, 0.2231], ["N", 0.6667, 0.1667, 0.2231], ["N", 0.8333, 0.5, 0.2231], ["N", 0.0, 0.8333, 0.2231], ["N", 1.0, 0.3333, 0.2231], ["H", 0.3333, 1.0, 0.2438], ["H", 0.1667, 0.1667, 0.2438], ["H", 0.3333, 0.5, 0.2438], ["H", 0.5, 0.8333, 0.2438], ["H", 0.6667, 0.6667, 0.2438], ["H", 0.6667, 0.1667, 0.2438], ["H", 0.8333, 0.5, 0.2438], ["H", 0.0, 0.8333, 0.2438], ["H", 1.0, 0.3333, 0.2438], ["O", 0.4082, 0.2686, 0.898], ["O", 0.2384, 0.6543, 0.845], ["O", 0.9702, 0.4849, 0.6063], ["N", 0.5878, 0.0767, 0.8704], ["O", 0.5336, 0.7411, 0.6685], ["O", 0.1315, 0.0494, 0.9196], ["O", 0.8719, 0.1635, 0.9608], ["N", 0.1077, 0.0775, 0.7824], ["La", 0.9922, 0.5743, 0.866], ["La", 0.6568, 0.0878, 0.9345], ["O", 0.3229, 0.571, 0.7279], ["La", 0.8047, 0.1652, 0.6988], ["La", 0.2394, 0.0012, 0.7513], ["N", 0.6883, 0.5793, 0.7238], ["O", 0.6896, 0.7726, 0.6027], ["La", 0.3826, 0.7623, 0.6996], ["La", 0.905, 0.6679, 0.7501], ["O", 0.4641, 0.1233, 0.7766], ["La", 0.5031, 0.6961, 0.9366], ["O", 0.7858, 0.9448, 0.91], ["O", 0.2186, 0.9988, 0.9742], ["La", 0.5821, 0.0122, 0.7571], ["O", 0.8206, 0.2936, 0.91], ["O", 0.7861, 0.5557, 0.897], ["La", 0.1733, 0.5443, 0.6339], ["La", 0.302, 0.9997, 0.6317], ["O", 0.3316, 0.1905, 0.6052], ["La", 0.7863, 0.7581, 0.8749], ["O", 0.8479, 0.1927, 0.7529], ["La", 0.685, 0.5425, 0.8147], ["La", 0.2542, 0.3096, 0.7904], ["O", 0.2639, 0.3038, 0.8367], ["La", 0.2632, 0.2572, 0.6919], ["O", 0.386, 0.9294, 0.7269], ["O", 0.135, 0.8097, 0.6059], ["La", 0.3374, 0.2344, 0.9403], ["O", 0.3137, 0.6597, 0.9623], ["La", 0.0428, 0.8988, 0.8168], ["La", 0.048, 0.3685, 0.933], ["O", 0.1615, 0.0467, 0.6638], ["La", 0.9158, 0.0066, 0.7537], ["O", 0.0412, 0.2506, 0.7068], ["O", 0.8275, 0.3231, 0.6647], ["La", 0.1841, 0.1297, 0.8732], ["O", 0.9033, 0.355, 0.844], ["La", 0.7817, 0.498, 0.9411], ["La", 0.0758, 0.8084, 0.6869], ["La", 0.5973, 0.8763, 0.63], ["O", 0.8395, 0.146, 0.606], ["O", 0.3342, 0.2375, 0.736], ["La", 0.5689, 0.338, 0.7495], ["N", 0.483, 0.3354, 0.6636], ["O", 0.6656, 0.8778, 0.9637], ["O", 0.1496, 0.7177, 0.9008], ["O", 0.1265, 0.7956, 0.7831], ["O", 0.1796, 0.2947, 0.9622], ["O", 0.6619, 0.8927, 0.7243], ["La", 0.4857, 0.0978, 0.8239], ["O", 0.6087, 0.668, 0.8444], ["O", 0.8013, 0.0087, 0.6623], ["N", 0.4784, 0.7963, 0.785], ["O", 0.2593, 0.9892, 0.8459], ["La", 0.8652, 0.1653, 0.8707], ["La", 0.625, 0.3025, 0.881], ["O", 0.4279, 0.8971, 0.9268], ["La", 0.9241, 0.9725, 0.9432], ["O", 0.786, 0.4573, 0.7798], ["O", 0.1234, 0.4399, 0.7826], ["O", 0.1635, 0.3453, 0.6054], ["La", 0.3801, 0.8521, 0.8796], ["La", 0.021, 0.1393, 0.6352], ["La", 0.4286, 0.409, 0.6277], ["O", 0.6914, 0.0889, 0.8051], ["N", 0.1077, 0.3141, 0.8902], ["La", 0.7421, 0.7933, 0.6897], ["La", 0.5487, 0.657, 0.7533], ["O", 0.4344, 0.6729, 0.8936], ["La", 0.7389, 0.2739, 0.6232], ["O", 0.5075, 0.4964, 0.9591], ["N", 0.5198, 0.033, 0.6119], ["La", 0.0875, 0.4399, 0.7335], ["La", 0.243, 0.6812, 0.7972], ["O", 0.9325, 0.9876, 0.8539], ["O", 0.232, 0.3868, 0.656], ["O", 0.3628, 0.6671, 0.6072], ["La", 0.7065, 0.442, 0.6848], ["O", 0.4981, 0.4651, 0.7811], ["N", 0.8967, 0.6852, 0.8426], ["La", 0.8825, 0.7135, 0.6176], ["O", 0.9948, 0.9707, 0.6055], ["O", 0.253, 0.7787, 0.6628], ["La", 0.1929, 0.7773, 0.9427], ["O", 0.6678, 0.4267, 0.6014], ["La", 0.6644, 0.8635, 0.8154], ["La", 0.8697, 0.3138, 0.7962], ["O", 0.0457, 0.6173, 0.7184], ["N", 0.6064, 0.2541, 0.9592], ["O", 0.593, 0.3231, 0.8367], ["N", 0.9998, 0.5362, 0.9574], ["O", 0.6752, 0.266, 0.7162], ["N", 0.8594, 0.6914, 0.661], ["La", 0.2992, 0.4896, 0.8636], ["N", 0.7793, 0.7941, 0.7837], ["O", 0.8596, 0.7311, 0.9618], ["N", 0.0072, 0.8893, 0.7259]]}, "definitions": "The barrier for holes is the channel's valence edge less the insulator's, and that for electrons is the insulator's conduction edge less the channel's. By our own rule, the glass's valence edge passes over one filled level for every 20 anions, which in oxides usually puts it 0.2 to 0.7 eV under the highest, and with nitrogen can put it further. Its conduction edge passes over up to as many empty levels that are spread over fewer than ten atoms.", "run_times": ["r²SCAN and HSE06 on the channel's crystal (4 atoms): 11 s on 16 vCPUs (Intel Xeon).", "melt, quench and vibrations of the glass with PET-MAD, 6 runs (92 atoms): 1,346 to 2,414 s each on 4 vCPUs (AMD EPYC).", "r²SCAN relaxation of the glass in the DFT code, 6 runs (92 atoms): 142 to 926 s each on 16 vCPUs (AMD EPYC, Intel Xeon).", "levels of the glass in the DFT code, once with HSE06 and twice with dielectric-dependent PBE0, 6 runs (92 atoms): 283 to 610 s each on 16 vCPUs (AMD EPYC, Intel Xeon).", "melt and quench of the insulator on the channel with PET-MAD, 10 runs (273 atoms): 630 to 2,252 s each on 16 vCPUs (AMD EPYC, Intel Xeon).", "r²SCAN relaxation of the stack in the DFT code, 10 runs (363 atoms): 687 to 2,094 s each on 16 vCPUs (AMD EPYC, Intel Xeon)."]}